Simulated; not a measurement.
{"formula": "CsTlUBr6", "space_group": "P-31c", "property": "relaxed structure and formation energy", "method": {"name": "r²SCAN+U (U = 1 eV on uranium)", "program": "dft", "known_error": "On oxides and halides of Ce and uranium in our tests, it missed measured formation enthalpies by 0.04 eV per atom on average."}, "notes": ["A learned potential took the relaxation's first steps, and DFT finished it. No distortion of lower symmetry was looked for, except any that an order of spins or orbitals brings, so the crystal may be unstable against one.", "The values with spin–orbit coupling rest on a further run, with no atom moved and the spins started along c. All the others leave it out.", "The hull is built from a list of measured and predicted phases of these elements, in the same method. Most of those were relaxed by a learned potential and then loosely by DFT, which in a few left the potential's cell as it was.", "The energies of the metals with a U, and of O₂, F₂ and Cl₂, each have a shift that is fitted to measured formation enthalpies.", "The formation energy is relative to bcc Cs, hcp Tl, uranium's fitted energy and solid Br₂.", "Our list of phases has no other structure of this formula, so none was compared.", "The moments on uranium are the spins alone, without the orbital moment, which opposes the spin and is usually as large or larger. The real moments on uranium, and their order, may be quite different, or they may vanish.", "Uranium has no stable isotope, so this crystal is radioactive.", "The formation energy isn't corrected for spin–orbit coupling.", "In our tests on UO₂, CeO₂ and CeF₃, the gap in r²SCAN+U was about 1 to 3 eV too narrow (against the measured gaps in Chen and Kaltsoyannis, J. Phys. Chem. C 126, 11426, 2022; Lukens et al., Chemical Science, 2023; and Itoh et al., Journal of Luminescence, 2009).", "With spin–orbit coupling a gap in r²SCAN+U is usually too narrow, so it needn't be nearer the real one than the gap without.", "r²SCAN+U can choose the wrong magnetic order, or give one to a crystal that really has none."], "caution": "Some of these results are doubtful; see the notes after them.", "structure": {"cell": {"a": 8.172, "c": 14.383}, "sites": [["Cs", "2b", 0, 0, 0], ["Tl", "2c", "1/3", "2/3", 0.25], ["U", "2d", "2/3", "1/3", 0.25], ["Br", "12i", 0.0477, 0.3973, 0.6364]], "relaxed_in": "r²SCAN+U (U = 1 eV on uranium)", "before_relaxation": {"source": "a calculated one from the Alexandria database", "space_group": "P-31c", "cell": {"a": 8.217, "c": 14.662}, "sites": [["Cs", "2b", 0, 0, 0], ["Tl", "2c", "1/3", "2/3", 0.25], ["U", "2d", "2/3", "1/3", 0.25], ["Br", "12i", 0.0502, 0.3957, 0.6395]]}}, "values": {"formation_energy_eV_per_atom": -1.606, "energy_above_hull_meV_per_atom": 40, "band_gap_eV": 1.7, "gap_is_direct": false, "least_direct_gap_eV": 1.72, "density_g_per_cm3": 4.21, "volume_Å3_per_atom": 46.21, "magnetic_order": "ferromagnetic", "kind_of_order_is_decided_in_this_method": false, "net_moment_μB_per_formula_unit": 2.0, "band_gap_with_spin_orbit_eV": 1.42, "dimensions_of_bonding": 3, "is_polar": false, "nearest_neighbours_Å": {"U–Br": 2.8, "Tl–Br": 3.32, "Cs–Br": 3.64}, "neighbours": {"Cs": "6 Br at 3.64 Å [CsBr₆ octahedron, angles 86 to 94°]", "Tl": "6 Br at 3.32 Å [TlBr₆ octahedron, angles 71 to 98°]", "U": "6 Br at 2.80 Å [UBr₆ octahedron, angles 87 to 94°]", "Br": "1 U at 2.80 Å, 1 Tl at 3.32 Å and 1 Cs at 3.64 Å"}, "lowest_mixture_of_other_formulas": [{"formula": "Cs2UBr6", "space_group": "I4/mmm", "share_of_atoms": 0.5, "formation_energy_eV_per_atom": -1.912, "structure_is_from": "the Materials Project"}, {"formula": "Tl2UBr6", "space_group": "P2_1/c", "share_of_atoms": 0.5, "formation_energy_eV_per_atom": -1.382, "structure_is_from": "Alexandria"}], "energy_above_that_mixture_meV_per_atom": 40}, "notes_on_the_results": {"notes": ["Through its 6 Br, Tl shares edges with 3 U. Through its 6 Br, U shares edges with 3 Tl. That count leaves out Cs.", "The magnetic order is undecided, since the lowest states are too close to rank with confidence. The spins lie 8.2 Å or more apart and hardly couple, so they would be paramagnetic at all but the lowest temperatures.", "Occupations of the f shells' natural orbitals, out of 1 for each spin, with U = 1 eV on uranium: U, majority 1.00 × 2, 0.15 × 2, 0.07, 0.04 × 2 and minority 0.09 × 2, 0.08, 0.04 × 2, 0.02, 0.00. These 5f orbitals are found without spin–orbit coupling, which would mix them, so the real states are combinations of them.", "The electrons with a U may settle in several states, and this is the lowest that a search found in this cell.", "The band gap is indirect, from Γ to a point near k = (0.32, 0.32, 0.08). Both edges of the gap belong to the majority spin. The least direct gap within one spin lies at Γ. Here k is in the reciprocal axes of the conventional cell."]}, "run_times": {"relaxation_and_ground_state": ["The learned potential PET-OMat, first guess at the structure, which DFT may not use (18 atoms): 11 s on 4 vCPUs (Intel Xeon).", "r²SCAN+U single point, 8 runs (18 atoms): from 35 s (12 k-points, spin-polarised, light settings) to 1.9 min (18 k-points, spin-polarised, light settings) on 4 vCPUs (Intel Xeon), summing to 10 min.", "r²SCAN+U single point, 4 runs (36 atoms, spin-polarised, light settings): from 27 s (9 k-points) to 61 s (16 k-points) on 16 vCPUs (Intel Xeon), summing to 3.5 min.", "r²SCAN+U search for the lowest filling of the orbitals, 2 runs (18 atoms, 4 k-points, spin-polarised, light settings): 24 to 27 s each on 4 vCPUs (Intel Xeon).", "r²SCAN+U relaxation, 3 runs (18 atoms, spin-polarised): from 67 s (75 k-points, 2 steps) to 2.4 min (12 k-points, 9 steps) on 16 vCPUs (Intel Xeon), summing to 5.6 min.", "r²SCAN+U single point with band energies, 3 runs (18 atoms, spin-polarised): from 28 s (75 k-points, bands at 30 k-points) to 52 s (75 k-points, bands at 15 k-points) on 16 vCPUs, summing to 1.9 min.", "r²SCAN+U+SOC single point with band energies, 2 runs (18 atoms, 12 k-points): 4.5 min (bands at 14 k-points) and 19 min (with a search for the band edges over many further k-points) on 16 vCPUs (Intel Xeon).", "Together these used 9.8 vCPU-hours."]}}